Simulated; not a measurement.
{"formula": "Dy2Ru2O7", "space_group": "Fd-3m", "property": "Bader charges", "method": {"name": "r²SCAN, with Bader's analysis of the density", "program": "our DFT code", "known_error": "In our tests on ten compounds of lanthanides with 4f in the core, our DFT code's charge on the lanthanide was 0.03 to 0.08 e higher than VASP's, and no other element's differed by more."}, "notes": ["Sites are numbered by element in the order of the structure's list, and are given only where an element's atoms differ by 0.05 e or more.", "A Bader charge is not an oxidation state: in a salt it's usually smaller, and in an alloy it also counts how the atoms share the space.", "Our own script averages the atoms' charges, and gives any maximum of the density on a bond between two like atoms of a non-metal or metalloid to those atoms.", "The remaining notes are on the crystal's structure and ground state.", "Dy is calculated as trivalent, with its 4f electrons held in the core, so their moment and levels are left out. Its PAW file is pslibrary's, regenerated with an added f projector that was set by agreement with VASP.", "r²SCAN can choose the wrong magnetic order, or give one to a crystal that really has none."], "caution": "The crystal's structure or ground state is in some doubt; see the notes after the results.", "structure": {"origin_choice": 2, "cell": {"a": 10.139}, "sites": [["Dy", "16c", 0, 0, 0], ["Ru", "16d", 0.5, 0.5, 0.5], ["O", "8a", 0.125, 0.125, 0.125], ["O", "48f", 0.4134, 0.125, 0.125]], "relaxed_in": "r²SCAN", "starting_structure": "a calculated one from the Materials Project"}, "values": {"mean_charges_e": {"Dy": 2.23, "Ru": 1.9, "O": -1.18}, "charges_of_unlike_sites_e": {"O1": -1.42, "O2": -1.14}, "mean_basin_volumes_Å3": {"Dy": 12.9, "Ru": 11.1, "O": 11.8}}, "ground_state": {"method": "r²SCAN", "program": "our DFT code", "energy_above_hull_meV_per_atom": 0, "magnetic_order_without_4f_moments": "antiferromagnetic", "kind_of_order_is_decided_in_this_method": false}, "notes_on_the_results": {"notes": ["The remaining notes are on the crystal's structure and ground state.", "The magnetic order is undecided, since the states that were compared may fill their orbitals differently.", "In its magnetic order, a distortion shifts atoms by up to 0.02 Å, which is averaged out in the structure that is given.", "Without a U, the gap in r²SCAN of a compound with moments on an open d shell can be several times too narrow.", "The ground state leaves out spin–orbit coupling, which is strong on Ru, and can change or remove the moments, and with them the order and any gap."]}, "run_times": {"this_property": ["Our DFT code, r²SCAN single point with Bader charges (44 atoms, 72 k-points, spin-polarised): 83 s on 16 vCPUs (Intel Xeon)."]}}